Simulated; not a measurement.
{"formula": "BaAg8Zn4", "space_group": "I4/mmm", "property": "orbital make-up of the electronic states", "method": {"name": "r²SCAN, with Löwdin's projections of the states", "program": "our DFT code", "known_error": "In our tests on 61 crystals, our DFT code and VASP agreed within 0.05 eV on a centre and 1 point on a share nine times in ten, but another choice of orbitals often changes a share by 10 to 60% of itself, and typically moves a centre by 0.1 eV, or by 0.3 for an early metal's d and 0.7 for a metal's p."}, "notes": ["Our DFT code projects the states on free atoms' orbitals, made orthogonal by Löwdin's method, and our own script averages over energy, so counts and shares are approximate.", "A shell's centre is the mean energy of the middle 80% of its filled states, over all its element's atoms, and its marks are the means around their 10% and 90% points. Its count includes its share of the bonds, so a formally empty shell has one too.", "In our tests against measurement (in arXiv:1505.05245 and arXiv:2007.11150), r²SCAN put the d states of Zn and Cd 1.6 to 3.2 eV too high.", "Energies are from the Fermi level, and states are counted down to −12 eV, or −17 for Ba 5p and Zn 3d. A shell may have gaps between its marks, so its centre is a mean and needn't be a level. Weight in a distant band can pull a mark far out, and the centre too.", "Densities of states are of both spins, and are converged to about 5%, except beside narrow peaks and in dips. Those at the Fermi level are averaged over about 0.1 eV, so beside a steep edge they take in its tail.", "The empty d shell of Ba is projected on for the shares, and not for the counts.", "The d shell of Ba is wide enough to take in part of the neighbours' states, so its weight at the Fermi level can be too high.", "These states are calculated without spin–orbit coupling, which would split Ba 5p."], "caution": "Some of these results are doubtful; see the notes after them.", "structure": {"cell": {"a": 9.538, "c": 5.263}, "sites": [["Ba", "2a", 0, 0, 0], ["Ag", "8i", 0.3522, 0, 0], ["Ag", "8j", 0.2702, 0.5, 0], ["Zn", "8f", 0.25, 0.25, 0.25]], "relaxed_in": "r²SCAN", "starting_structure": "a calculated one from the Alexandria database"}, "values": {"filled_shells": {"Ba 5p": {"electrons_per_atom": 6.0, "centre_eV": -13.58, "lower_mark_eV": -13.6, "upper_mark_eV": -12.9}, "Ag 4d": {"electrons_per_atom": 9.9, "centre_eV": -5.0, "lower_mark_eV": -6.1, "upper_mark_eV": -4.0}, "Zn 3d": {"electrons_per_atom": 10.0, "centre_eV": -7.64, "lower_mark_eV": -8.0, "upper_mark_eV": -7.0}}, "states_at_the_fermi_level_per_eV_per_atom": 0.38, "mean_states_per_eV_per_atom_in_ranges_from_the_fermi_level": {"−1.5 to 0 eV": 0.3, "−0.3 to 0 eV": 0.36, "0 to 0.3 eV": 0.36, "0 to 1.5 eV": 0.34}, "shares_at_the_fermi_level_percent": {"Ba 5d": 20, "Ag 4d": 8, "Zn 3d": 1, "the rest": 72}, "states_at_the_fermi_level_per_eV_per_atom_of_its_element": {"Ba 5d": 0.99, "Ag 4d": 0.047, "Zn 3d": 0.007}}, "ground_state": {"method": "r²SCAN", "program": "our DFT code", "energy_above_hull_meV_per_atom": 27, "magnetic_order": "none"}, "notes_on_the_results": {"notes": ["Within 1.5 eV of the Fermi level the density of states, per eV and atom and averaged over about 0.1 eV, is highest (0.39) at −0.05 eV. Within 1.5 eV of the Fermi level it is lowest (0.25) at −0.90 eV.", "The rest of the states lies in shells that aren't named, such as most elements' outer s, or in no orbital, as between the atoms. At the Fermi level it is so large that the named shells are a poor description. Most metals' empty p shells aren't projected on, so their neighbours' counts and shares take in part of that weight."]}, "run_times": {"this_property": ["Our DFT code, r²SCAN single point with density of states, 2 runs (13 atoms, 8×8×8 k-mesh, 14×14×14 k-mesh for the density of states): 42 to 43 s each on 16 vCPUs (AMD EPYC).", "Of these, the runs added for the analysis of the shells (methods run: r²SCAN) used 11 vCPU-minutes.", "Of these, the runs added for the analysis of the Fermi level (methods run: r²SCAN) used 11 vCPU-minutes.", "A calculation may also rest on runs that weren't added for it."]}}